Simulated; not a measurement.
{"formula": "V2MnCo9", "space_group": "P4/mmm", "property": "plasma frequency and Fermi velocity", "method": {"name": "r²SCAN", "program": "The DFT code and BoltzTraP2 26.3.1", "known_error": "In our tests on 28 metals, its plasma frequencies missed the measured ones by 13% in the median and were mostly too high, most of all in the magnets Fe and FeSn, at 1.7 and 2.6 times the measured."}, "notes": ["BoltzTraP2 interpolated the bands from 355 irreducible k-points. The sums over the Fermi surface are at 300 K, without spin–orbit coupling. The plasma frequency is Drude's, unscreened. All electrons are taken to have one mean free path λ, which isn't calculated. Correlations that make electrons heavier are left out.", "These are the figures of the magnetic order that is given, and can change much with that order.", "The remaining notes are on the crystal's structure and ground state.", "r²SCAN puts the magnetic metals Cr, Fe and Co too low in energy beside many of their compounds, so one that has been made can seem unstable, most of all where that element is among its competing phases.", "r²SCAN can give a metal moments that are too large, or that the real one lacks, and can choose the wrong order."], "structure": {"cell": {"a": 3.542, "c": 10.718}, "sites": [["V", "2g", 0, 0, 0.3353], ["Mn", "1a", 0, 0, 0], ["Co", "1c", 0.5, 0.5, 0], ["Co", "2e", 0, 0.5, 0.5], ["Co", "2h", 0.5, 0.5, 0.3372], ["Co", "4i", 0, 0.5, 0.1727]], "relaxed_in": "r²SCAN", "starting_structure": "a calculated one from the Alexandria database"}, "values": {"plasma_frequency_eV": 3.75, "rms_fermi_velocity_1e5_m_per_s": 2.64, "resistivity_times_mean_free_path_1e-16_ohm_m2": 10.7, "lowest_plasma_frequency_eV": 2.87, "highest_plasma_frequency_eV": 4.12, "resistivity_times_mean_free_path_along_best_axis_1e-16_ohm_m2": 8.64, "resistivity_times_mean_free_path_along_worst_axis_1e-16_ohm_m2": 20.1, "spin_polarisation_of_current_percent": -25}, "ground_state": {"method": "r²SCAN", "program": "dft", "energy_above_hull_meV_per_atom": 91, "magnetic_order": "ferrimagnetic"}, "notes_on_the_results": {"notes": ["The plasma frequency is 4.12 eV in the ab plane and 2.87 along c, with a root mean square of 3.75.", "The resistivity times λ is 8.64 × 10⁻¹⁶ Ω m² in the ab plane and 20.1 along c, with a harmonic mean of 10.7.", "The mean plasma frequency is 2.29 eV for the majority spin and 2.97 eV for the minority spin, which add in squares. In these sums the two spins have 0.11 and 0.76 states per eV and atom, with root-mean-square velocities of 4.61 and 2.23 × 10⁵ m/s. With one relaxation time, the current's spin polarisation is 25%, in favour of the minority spin."]}, "run_times": {"this_property": ["r²SCAN single point with band energies, 5 runs (12 atoms, 726 k-points, spin-polarised): from 31 s (bands at 162 k-points) to 48 s (bands at 320 k-points) on 16 vCPUs (Intel Xeon), summing to 3.2 min.", "BoltzTraP2, band interpolation and Boltzmann transport, 3 runs (12 atoms): from 5 s (22 bands, 60 irreducible k-points) to 8 s (23 bands, 355 irreducible k-points) on 4 vCPUs (AMD EPYC), summing to 19 s.", "Together these used 52 vCPU-minutes."]}}